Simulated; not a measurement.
{"formula": "Pd3Pt4Au2", "space_group": "P3m1", "property": "plasma frequency and Fermi velocity", "method": {"name": "r²SCAN", "program": "The DFT code and BoltzTraP2 26.3.1", "known_error": "In our tests on 28 metals, its plasma frequencies missed the measured ones by 13% in the median and were mostly too high, most of all in the magnets Fe and FeSn, at 1.7 and 2.6 times the measured."}, "notes": ["BoltzTraP2 interpolated the bands from 3536 irreducible k-points. The sums over the Fermi surface are at 300 K, without spin–orbit coupling. The plasma frequency is Drude's, unscreened. All electrons are taken to have one mean free path λ, which isn't calculated. Correlations that make electrons heavier are left out.", "These are the figures of the magnetic order that is given, and can change much with that order."], "caution": "The crystal's structure or ground state is in some doubt; see the notes after the results.", "values": {"plasma_frequency_eV": 6.27, "rms_fermi_velocity_1e5_m_per_s": 4.64, "resistivity_times_mean_free_path_1e-16_ohm_m2": 6.87, "lowest_plasma_frequency_eV": 4.68, "highest_plasma_frequency_eV": 6.93, "resistivity_times_mean_free_path_along_best_axis_1e-16_ohm_m2": 5.38, "resistivity_times_mean_free_path_along_worst_axis_1e-16_ohm_m2": 15.3, "spin_polarisation_of_current_percent": 6}, "structure": {"cell": {"a": 2.757, "c": 21.663}, "sites": [["Pd", "1a", 0, 0, 0], ["Pd", "1a", 0, 0, 0.3442], ["Pd", "1b", "1/3", "2/3", 0.6676], ["Pt", "1a", 0, 0, 0.5605], ["Pt", "1a", 0, 0, 0.7754], ["Pt", "1b", "1/3", "2/3", 0.2369], ["Pt", "1b", "1/3", "2/3", 0.4514], ["Au", "1b", "1/3", "2/3", 0.1106], ["Au", "1b", "1/3", "2/3", 0.8895]], "relaxed_in": "r²SCAN", "starting_structure": "a calculated one from the Alexandria database"}, "ground_state": {"method": "r²SCAN", "program": "dft", "energy_above_hull_meV_per_atom": 98, "magnetic_order": "ferromagnetic", "kind_of_order_is_decided_in_this_method": false}, "notes_on_the_results": {"notes": ["The plasma frequency is 6.93 eV in the ab plane and 4.68 along c, with a root mean square of 6.27.", "The resistivity times λ is 5.38 × 10⁻¹⁶ Ω m² in the ab plane and 15.3 along c, with a harmonic mean of 6.87.", "The mean plasma frequency is 4.56 eV for the majority spin and 4.30 eV for the minority spin, which add in squares. In these sums the two spins have 0.42 and 0.68 states per eV and atom, with root-mean-square velocities of 5.46 and 4.05 × 10⁵ m/s. With one relaxation time, the current's spin polarisation is 6%, in favour of the majority spin.", "The remaining notes are on the crystal's structure and ground state.", "The magnetic order is undecided, since the lowest states are too close to rank with confidence. DFT often gives a metal weak moments that the real one lacks, so this one's may not be real.", "Spin–orbit coupling takes the ground state's largest spin moment from 0.38 to 0.26 μB."]}, "run_times": {"this_property": ["r²SCAN single point with band energies, 20 runs (9 atoms, 882 k-points, spin-polarised): from 38 s (bands at 400 k-points) to 2.4 min (bands at 320 k-points) on 16 vCPUs, summing to 24 min.", "BoltzTraP2, band interpolation and Boltzmann transport, 4 runs (9 atoms): from 63 s (39 bands, 147 irreducible k-points) to 97 s (39 bands, 1,200 irreducible k-points) on 4 vCPUs (AMD EPYC), summing to 5.3 min.", "BoltzTraP2, band interpolation and Boltzmann transport (9 atoms, 39 bands, 3,536 irreducible k-points): 1.8 min on 32 vCPUs (AMD EPYC).", "Together these used 7.6 vCPU-hours."]}}